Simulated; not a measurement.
{"material": "amorphous Al₇₅Sr₂₅ oxide", "nominal_atomic_percent": {"Al": 31.58, "O": 57.89, "Sr": 10.53}, "how_its_cells_were_made": "The learned potential PET-MAD-S 1.6 cooled 6 melts of about 101 atoms (starting temperature 3300 to 3900 K) at 73 to 87 K/ps, with its pressure corrected to DFT's, to 45% of their starting temperature, and then to 300 K in a few ps. VASP, in r²SCAN+rVV10 without spin, then relaxed each glass's atoms and volume at 0 K. Springs kept the hot anions from pairing. So fast a quench leaves more disorder than a real glass has, and the composition may really crystallise or unmix.", "cells": 6, "density": {"method": "The volume that VASP's r²SCAN+rVV10 gave after the learned potential's quench.", "known_error": "It was 4% from the measured density (root mean square) in 45 oxide glasses and dense films.", "g_per_cm3": 3.39}, "thermal_conductivity": {"method": "Calculated by the harmonic theory of Allen and Feldman, in r²SCAN+rVV10 without spin, by our plane-wave PAW DFT code. That relaxed each cell's atoms again at its volume, to 0.003 eV/Å, and found its force constants by perturbation theory, at 500 eV and Γ. They were interpolated to 4×4×4 wavevectors, with the long-ranged forces of the Born charges. A mode's diffusivity sums its couplings to the others by the heat flux, and we gave that sum's delta function a Gaussian's standard deviation of 1.2 to 1.3 meV, which is four spacings of the lower half of the modes. The modes have Bose–Einstein statistics, and the structure is frozen at every temperature. Anharmonicity, the long free paths of sound waves, any electrons' heat and a film's interfaces are left out.", "known_error": "It usually reads low, and it failed its check on films. For about 55 bulk oxide glasses at room temperature, it gave a median 0.8 of the measured value, and 0.65 to 1.1 for eight in ten. About a quarter of those were measured as diffusivities, which we multiplied by our own heat capacities. For 19 oxide and nitride films the median was 0.8 too, but that range was 0.5 to 1.6, and it predicted the changes between one laboratory's films no better than assuming none. In–Zn and In–Ga–Zn oxides read 0.45 to 0.75, and no oxide of Hf or Zr could be checked. Other temperatures are nearly unchecked, and the cold values can be much lower still, as Si₃N₄'s was at 100 K.", "numerical_tests": "In tests on three to fourteen oxide cells each, other k-points, a higher cutoff or HSE06 moved the value at 300 K by under 2%. Twice the atoms moved Al₂O₃'s by 2%, and SiO₂'s by −1 ± 8%. VASP's force constants, with our own sum, agreed within 3% in two cells.", "cautions": ["Some of these results are doubtful; see the notes after them."], "at_300_k_w_per_m_k": 0.943, "its_standard_error_over_the_cells": 0.01, "by_cell_at_300_k_w_per_m_k": {"1": 0.903, "2": 0.976, "3": 0.965, "4": 0.972, "5": 0.934, "6": 0.905}, "thermal_diffusivity_at_300_k_mm2_per_s": 0.439, "by_temperature_w_per_m_k": {"100 K": 0.427, "150 K": 0.622, "200 K": 0.764, "250 K": 0.867, "300 K": 0.943, "400 K": 1.04, "500 K": 1.1, "600 K": 1.13}, "notes_on_the_results": {"cautions": ["In cell 5, some interpolated modes away from Γ are imaginary, and are left out."]}}, "minimum_thermal_conductivity": {"method": "Cahill and Pohl's formula, for comparison, with the speeds of sound from Voigt's averages of VASP's r²SCAN+rVV10 elastic constants. For those a learned potential proposed how the ions follow a strain.", "known_error": "For about 75 oxides and nitrides, the value at 300 K was a median 1.0 times the measured one, and 0.7 to 1.6 for eight in ten. Such cells' Young's moduli average about a fifth under the measured ones, so the speeds are probably a tenth low.", "longitudinal_and_transverse_speeds_km_per_s": [5.96, 3.31], "at_300_k_w_per_m_k": 1.1, "at_high_temperature_w_per_m_k": 1.3}, "thermodynamics": {"method": "Our harmonic sums over the same r²SCAN+rVV10 modes of our DFT code, at constant volume.", "known_error": "They weren't checked against measurements. They leave out anharmonicity, expansion, the glass transition and the configurational entropy.", "heat_capacity_j_per_g_k": {"100 K": 0.236, "150 K": 0.366, "200 K": 0.475, "250 K": 0.564, "300 K": 0.633, "400 K": 0.729, "500 K": 0.787, "600 K": 0.823}, "vibrational_entropy_at_300_k_j_per_k_and_mole_of_atoms": 16.7, "zero_point_energy_mev_per_atom": 82.0}, "vibrations": {"method": "Our sums over the same harmonic r²SCAN+rVV10 modes and Allen–Feldman diffusivities of our DFT code, with the cells pooled. A participation ratio is 1 where all atoms share a mode's energy equally.", "known_error": "They weren't checked against measurements. In four cells of various glasses, VASP's wavenumbers agreed within about 5 cm⁻¹ (root mean square). So small a cell describes the lowest band poorly, and overstates a localised mode's participation ratio.", "columns": ["per cent of the modes", "their mean diffusivity in mm²/s", "per cent of the conductivity at 300 K", "their mean participation ratio at Γ", "per cent of the infrared intensity at Γ, by the Born charges of every cell"], "by_wavenumber_per_cm": {"0 to 100": [6.8, 0.641, 14.3, 0.14, 1.2], "100 to 200": [14.9, 0.515, 24.4, 0.34, 3.7], "200 to 300": [14.8, 0.502, 21.9, 0.49, 4.9], "300 to 400": [13.9, 0.481, 17.7, 0.47, 9.9], "400 to 500": [10.4, 0.365, 8.8, 0.42, 8.4], "500 to 600": [8.6, 0.266, 4.4, 0.34, 9.3], "600 to 700": [9.8, 0.25, 3.9, 0.32, 19.0], "700 to 800": [9.1, 0.22, 2.5, 0.23, 22.1], "800 to 900": [7.8, 0.216, 1.7, 0.19, 15.5], "900 to 1000": [3.7, 0.186, 0.5, 0.09, 5.7], "1000 to 1100": [0.2, 0.063, 0.0, 0.05, 0.2]}}, "dielectric_response": {"method": "Perturbation theory in r²SCAN+rVV10 by our DFT code, on a shifted 2×2×2 mesh, with the ions' part from the harmonic modes at Γ. One soft mode can dominate that part in a cell, so these are medians over every cell.", "known_error": "These weren't themselves checked against measurements. In 356 oxide cells both constants were a median 2% above those of a method in VASP, whose static constant erred by about 25% against measured oxides. That one was 1.6 to 1.8 times too high for five of nine films with much La or Zr, and only 0.4 to 0.6 of the four highest measured constants, those of Nb₂O₅, SrTa₂O₆, LaLuO₃ and a bismuth borate.", "electronic_dielectric_constant": 2.77, "static_dielectric_constant": 9.33, "mean_born_charges_e": {"Al": 2.57, "O": -1.84, "Sr": 2.42}}, "run_times": ["r²SCAN+rVV10 relaxation, perturbation theory with a field and Allen–Feldman sums in our DFT code, 6 runs (100 to 102 atoms): 387 to 583 s each on 16 vCPUs (AMD EPYC)."]}